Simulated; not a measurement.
{"formula": "Bi2O2(SeO3)", "space_group": "Aem2", "property": "point defect", "of": {"defect": "O vacancy", "site": ["O", "4a", 0, 0, 0.2499]}, "method": {"name": "DD-RSH-CAM supercell at one k-point, with the atoms held where r²SCAN+rVV10 left them after a search in PBEsol, and corrected for its size", "program": "VASP 6.6.1, with our DFT code for the band gap and the permittivities, and pydefect 0.10.1 for the correction", "known_error": "Seven anion vacancies' levels were 0.2 eV from measured ones on average."}, "notes": ["In our tests on nine oxides of Zn, Cd or main-group metals, DD-RSH-CAM's gap was always wider than the measured one, by 0.7 eV on average. So this gap may be too wide, and levels may lie nearer one edge or both than is given.", "The remaining notes are on the crystal's structure and ground state.", "Without spin–orbit coupling, a wide gap in r²SCAN+rVV10 of an oxide of Bi is typically within about 10% of the measured edge of absorption.", "With spin–orbit coupling a gap in r²SCAN+rVV10 is usually too narrow, so it needn't be nearer the real one than the gap without."], "caution": "Some of these results are doubtful; see the notes after them.", "values": {"host_band_gap_eV": 4.88, "stable_charges": [2, 0], "further_charges_may_be_stable": true, "transition_levels": [{"charges": "+2/0", "above_valence_band_eV": 3.24, "below_conduction_band_eV": 1.64}]}, "structure": {"cell": {"a": 11.324, "b": 16.244, "c": 5.475}, "sites": [["Bi", "4c", 0.1193, 0.25, 0], ["Bi", "4c", 0.379, 0.25, 0.4682], ["Bi", "8d", 0.1113, 0.0851, 0.4653], ["Se", "8d", 0.3599, 0.0852, 0.9533], ["O", "4a", 0, 0, 0.2499], ["O", "4c", 0.2045, 0.25, 0.3635], ["O", "8d", 0.0109, 0.1625, 0.1958], ["O", "8d", 0.2301, 0.0548, 0.0796], ["O", "8d", 0.3029, 0.1565, 0.7525], ["O", "8d", 0.4221, 0.1452, 0.1732]], "relaxed_in": "r²SCAN+rVV10", "starting_structure": "a measured one from the Crystallography Open Database"}, "ground_state": {"method": "r²SCAN+rVV10", "program": "our DFT code", "energy_above_hull_meV_per_atom": 0, "magnetic_order": "none"}, "notes_on_the_results": {"notes": ["Charges from +2 to 0 were calculated, in a supercell of 96 atoms whose images lie 11.3 Å apart. There, at one mean-value k-point, away from Γ, VASP relaxed eight defect structures with PBEsol, and then, with r²SCAN+rVV10, the best at each charge that the defect held. A relaxation stops, often at its first step in the second functional, once it is predicted to gain under 4 meV more in the first or 8 meV in the second, and that gain is counted. One that runs out of steps may have up to 50 meV left. The size correction (after Kumagai and Oba) uses a static permittivity taken as 14 to 117 by axis. In our DFT code's perturbation theory with r²SCAN a polar vibration is too near zero in frequency to fix the permittivity, and that vibration is taken as real and very soft. Of three sites it is on the one that is lowest at a charge of +2, by 0.89 and 1.23 eV in PBEsol. Its other charges were started only there, and on another site its levels may differ. Of the six sites that O has, only three were calculated.", "VASP then ran DD-RSH-CAM on three of the defect's structures and on the perfect cell, with the atoms held. Those are the states that were stable in r²SCAN or might become so, and the hybrid hasn't tested any other charge. The valence-band top is the perfect cell's highest level, moved by r²SCAN's step from its k-point to the true top, and the gap of 4.9 eV is DD-RSH-CAM's by our DFT code. These values leave out spin–orbit coupling, which narrows the ground state's gap by 0.34 eV. DD-RSH-CAM's share of exact exchange falls from 100% at short range to 21% at long range, which is the inverse of the crystal's electronic permittivity, and is half way between at 0.4 Å.", "As the Fermi level rises through the gap, the defect's charge seems to go from +2 to 0. (+2/0) lies 3.24 eV above the valence-band top and 1.64 eV below the conduction-band bottom. It takes more than one electron at once (negative U), and there the charge +1 lies 0.54 eV higher. No negative state was found to be stable in the gap.", "Counting from the valence-band top, the study from r²SCAN+rVV10's energies, in HSE06's gap of 4.1 eV, has (+2/0) at 2.68 eV. That puts (+2/0) 1.38 eV below HSE06's conduction-band bottom.", "At a charge of +2, its 4 nearest Bi (at first 2.21 to 2.43 Å away) move about 0.3 Å outwards, and its 2 nearest O (at first 2.66 Å away) move about 0.15 Å inwards. At a charge of 0, its 4 nearest Bi (at first 2.21 to 2.43 Å away) move by up to 0.3 Å outwards and 0.3 Å inwards, and its 2 nearest O (at first 2.66 Å away) move by under 0.05 Å on average.", "At a charge of +2, DD-RSH-CAM leaves a force of 0.9 eV/Å, net of any in the perfect cell, on an atom, so that state might gain up to some tenths of an eV by relaxing.", "No run was made at a negative charge, since the search stops where PBEsol shows no level of the defect's own for more electrons, so such a state isn't ruled out.", "The study in r²SCAN has these doubts, which the hybrid hasn't tested. A separate search, for the crystal's neutral vacancies, which our DFT code relaxed from a learned potential's guesses, found this defect lower, with a formation energy at the valence-band top of 1.13 eV at a charge of 0, though perhaps on another site. So a stable charge or a level may be missing or wrong here.", "The remaining notes are on the crystal's structure and ground state.", "The ground state's band edges weren't searched for again with spin–orbit coupling, so its gap with that may be too wide."]}, "run_times": {"this_property": ["Our DFT code, r²SCAN DFPT permittivity and Born charges with their ground state (32 atoms, 24 k-points, further k-points of its own for the field's response): 42 s on 16 vCPUs (AMD EPYC).", "Our DFT code, RPA@r²SCAN dielectric matrix at one q-point with its ground state (32 atoms, 3 k-points, 2,101 empty bands, 100 eV screening cutoff): 2.7 min on 16 vCPUs (AMD EPYC).", "Our DFT code, DD-RSH-CAM single point (32 atoms, 12 k-points): 2.5 min on 16 vCPUs (AMD EPYC).", "Our DFT code, DD-RSH-CAM's screened stand-in single point with band energies (32 atoms, 12 k-points, bands at 3 k-points): 3.6 min on 16 vCPUs (AMD EPYC).", "Our DFT code, r²SCAN single point, 2 runs (32 atoms): 33 s (24 k-points) and 1.7 min (96 k-points) on 4 vCPUs (Intel Xeon 6975P-C).", "Our DFT code, r²SCAN single point with band energies, 4 runs (32 atoms): from 38 s (24 k-points, bands at 15 k-points) to 1.9 min (24 k-points, bands at 50 k-points) on 4 vCPUs, summing to 4.9 min.", "Our DFT code, HSE06 single point with band energies (32 atoms, 12 k-points, bands at 3 k-points): 2.4 min on 16 vCPUs (AMD EPYC).", "Our DFT code, r²SCAN DFPT Γ-point phonons, permittivity and Born charges with their ground state (32 atoms, 24 k-points, further k-points of its own for the field's response): 2.2 min on 16 vCPUs (AMD EPYC).", "Our DFT code, r²SCAN DFPT Γ-point phonons with their ground state (32 atoms, 80 k-points): 7.8 min on 16 vCPUs (Intel Xeon).", "pydefect, finite-size charge corrections, 10 runs: 2 to 5 s each on 4 vCPUs, summing to 29 s.", "Its runs, timed or not, include those on the perfect crystal, and the semilocal search for the defect's structures."]}}